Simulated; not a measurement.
{"formula": "Sr2Ru2O7", "space_group": "Fd-3m", "property": "lattice thermal conductivity", "of": {"temperature_K": 300}, "method": {"name": "harmonic phonons by finite displacements in r²SCAN", "program": "Our DFT code for the forces and phonopy 4.13 for the interpolation, with our own scripts for the force constants and sums", "known_error": "In our tests of r²SCAN, 11 of 136 crystals with a measured structure had an imaginary mode, and in 7 crystals whose lowest mode was at 20i to 73i cm⁻¹, VASP's lay within 9 cm⁻¹ of it."}, "notes": ["Its magnetic state has less symmetry than its space group, as has any distortion that comes with it, which can split modes, and where it makes two kinds of one named point, the softer is listed.", "The electrons are smeared by 0.15 eV, which weakens any anomaly that comes from the Fermi surface.", "The k-points can move a metal's low modes far: in our tests a denser mesh raised one by half in one metal, and made a large imaginary one real in another.", "The spectrum is that of this magnetic state, and weak moments that the real metal lacks could hide an instability.", "The remaining notes are on the crystal's structure and ground state.", "Without a U, r²SCAN can turn an insulating oxide or halide with moments into a metal.", "r²SCAN can give a metal moments that are too large, or that the real one lacks, and can choose the wrong order."], "caution": "Some of these results are doubtful; see the notes after them.", "values": {"conductivity_W_per_m_K": null}, "structure": {"origin_choice": 2, "cell": {"a": 10.439}, "sites": [["Sr", "16c", 0, 0, 0], ["Ru", "16d", 0.5, 0.5, 0.5], ["O", "8a", 0.125, 0.125, 0.125], ["O", "48f", 0.4354, 0.125, 0.125]], "relaxed_in": "r²SCAN", "starting_structure": "a calculated one from the Alexandria database"}, "ground_state": {"method": "r²SCAN", "program": "our DFT code", "energy_above_hull_meV_per_atom": 81, "magnetic_order": "ferrimagnetic"}, "notes_on_the_results": {"notes": ["No conductivity was calculated, since the Boltzmann equation needs every phonon to be real.", "The imaginary modes weren't calculated again with more k-points, although too few can make one where the bands are steep.", "There are imaginary modes at 3 of the 5 wavevectors that were calculated. The lowest calculated mode is 226i cm⁻¹ at Γ. It has 100% of its kinetic energy on O. O moves furthest. So in r²SCAN the crystal would distort at 0 K, but that functional can invent such a mode in a magnetic metal. In our test it gave a stable ferromagnet (hcp Co) a mode of about 250i cm⁻¹ in two codes, where PBEsol has a real one at 266 cm⁻¹.", "The remaining notes are on the crystal's structure and ground state.", "In its magnetic order, a distortion strains the crystal by up to 0.3% and shifts atoms by up to 0.03 Å, which is averaged out in the structure that is given.", "The ground state leaves out spin–orbit coupling, which is strong on Ru, and can change or remove the moments, and with them the order and any gap."]}, "run_times": {"this_property": ["Our DFT code, r²SCAN single point, 96 runs (spin-polarised): from 21 s (22 atoms, 128 k-points) to 4.8 min (44 atoms, 64 k-points) on 16 vCPUs, summing to 2.6 h.", "phonopy, phonon spectrum and thermal properties from given force constants (22 atoms): 2 s on 4 vCPUs (AMD EPYC).", "phonopy, phonon density of states from given force constants (22 atoms): 2 s on 4 vCPUs (AMD EPYC).", "Together these used 42 vCPU-hours."]}}